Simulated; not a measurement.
{"formula": "SrTiO3", "space_group": "Pm-3m", "property": "point defect", "of": {"defect": "Ni on Sr's site"}, "method": {"name": "r²SCAN supercell at one k-point, searched from several starting structures in PBEsol, relaxed in VASP, given its energies by single points in our DFT code, corrected for its size, and set against HSE06's band edges, with VASP's changes of energy in a larger supercell of 130 atoms", "program": "VASP 6.6.1 for the supercells' structures, with our DFT code for their energies, our DFT code for the band edges and the permittivity, and pydefect 0.10.1 for the correction", "known_error": "Twenty-nine levels of Ti to Cu, nearly all in tetrahedral semiconductors, were 0.2 eV from measured ones on average, but both in gaps of over 3.5 eV were 0.8 too high; formation energies were 0.5 eV off for Schottky and Frenkel pairs, nearly all in halides, and a like calculation of neutral oxygen vacancies was 0.8 eV off; those tests had no larger supercell. This method failed a later check on 3d metals on a host atom's site, though it would have passed without the cases in Ge. It missed 8 of 35 measured levels, and we allowed at most a fifth. With each missed one put at a band edge, it was off by 19% of the gap on average, and a guess of mid-gap by 23%. That leaves out 10 more, which it hadn't been run for. Of the 19 in hosts other than Ge it missed 1, and was off by 10%, against that guess's 24%. All those tests but the oxygen vacancies' had VASP's energies for the supercells, and not our DFT code's. The cells weren't relaxed again in our DFT code, which would usually change the energies only slightly. A capture's relaxation and emission peak are more sensitive to that."}, "notes": ["Charges from +2 to −2 were calculated, in a supercell of 60 atoms whose images lie 9.6 Å apart. There, at one mean-value k-point, away from Γ, VASP relaxed 26 defect structures with PBEsol, and then, with r²SCAN, the best at each charge that the defect held. A relaxation stops, often at its first step in the second functional, once it is predicted to gain under 4 meV more in the first or 8 meV in the second, and that gain is counted. One that runs out of steps may have up to 50 meV left. The size correction (after Kumagai and Oba) uses a static permittivity taken as over 200. In our DFT code's perturbation theory with r²SCAN a polar vibration is imaginary, at 87i cm⁻¹, so the crystal has no static permittivity of its own, and that vibration is taken as real and very soft.", "An electron that might trap itself beside it wasn't sought. Only the nearest neighbours are listed, so longer bonds may be left out. In such a compound of Ti, HSE06's gap may be too wide as well as too narrow, and the levels' depths err with it. The edges' error also passes into the formation energies of charged states, and of those with a shallow or localised carrier.", "The remaining notes are on the crystal's structure and ground state.", "The gap in r²SCAN is typically 20 to 30% too narrow, by our tests."], "caution": "Some of these results are doubtful; see the notes after them.", "values": {"host_band_gap_eV": 3.34, "stable_charges": [2, 1, 0, -1], "transition_levels": [{"charges": "+2/+1", "above_valence_band_eV": 0.73, "below_conduction_band_eV": 2.6}, {"charges": "+1/0", "above_valence_band_eV": 1.59, "below_conduction_band_eV": 1.75}, {"charges": "0/-1", "above_valence_band_eV": 2.92, "below_conduction_band_eV": 0.42}], "formation_energy_with_fermi_level_at_valence_band_top_eV": {"+2": -0.77, "+1": -0.04, "0": 1.56, "-1": 4.47, "-2": 8.17}, "formation_energy_with_fermi_level_in_mid_gap_eV": 1.56, "growth_for_these_energies": {"favours_the_defect": "most", "chemical_potentials_from_elements_at_0_K_eV": {"Ni": 0.0, "Sr": -4.89}, "in_equilibrium_with": ["solid NiTiO₃ from the Materials Project"]}, "unpaired_electrons": {"+2": 0, "+1": 1, "0": null, "-1": 1}, "capture_of_a_carrier": {"charge_before": 1, "captures": "electron", "zero_phonon_line_eV": 1.75, "relaxation_energy_eV": 1.66, "mean_phonon_energy_meV": null, "huang_rhys_factor": null, "classical_barrier_to_nonradiative_capture_eV": null, "emission_peak_if_radiative_eV": null, "emission_width_at_300_K_eV": null}}, "structure": {"cell": {"a": 3.907}, "sites": [["Sr", "1a", 0, 0, 0], ["Ti", "1b", 0.5, 0.5, 0.5], ["O", "3c", 0, 0.5, 0.5]], "relaxed_in": "r²SCAN", "starting_structure": "a measured one from the Crystallography Open Database"}, "ground_state": {"method": "r²SCAN", "program": "our DFT code", "energy_above_hull_meV_per_atom": 0, "magnetic_order": "none"}, "notes_on_the_results": {"notes": ["The perfect crystal gains by a distortion that a defect or a carrier set off in another calculation, so it is probably unstable at 0 K, and these numbers are for the undistorted form.", "Aligned by the mean electrostatic potential, HSE06's valence-band top lies 0.70 eV below r²SCAN's, and its conduction-band bottom 0.40 eV above r²SCAN's, whose gap is 2.24 eV with the supercell's settings. Unless it is said below, a deep level stays put while those edges move, so its depth changes by that edge's shift.", "The formation energies and levels are from single points in our DFT code with r²SCAN, at the same k-point, on the structures that VASP relaxed: the perfect cell's and the defect's at charges of +2, +1, 0, −1 and −2. The elements' energies are our DFT code's too, as the chemical potentials are. The structures, the spins, the orbitals that decide which states count, the changes in the larger supercell and the relaxation that follows a capture are VASP's. So are r²SCAN's own gap and band edges above.", "With r²SCAN, VASP also relaxed the states that are stable or nearly so in a larger supercell, of 130 atoms whose images lie 12.4 Å apart, and corrected them likewise. That changed their energies by −0.25 eV at +2, −0.15 eV at +1, −0.08 eV at 0, −0.02 eV at −1 and +0.01 eV at −2. The results include those changes, while the structures, the relaxation that follows a capture and any other state's energy are the first cell's. Counting from the valence-band top, the first cell alone gave (+2/+1) at 0.64 eV; (+1/0) at 1.52 eV; (0/−1) at 2.86 eV.", "At a charge of 0, it has 4 O at 1.88 Å, where Sr had 12 O at 2.76 Å (of which 8 O are now 3.26 to 4.09 Å away), and lies 1.5 Å off the site. At a charge of −1, with one unpaired electron and 79% of the atoms' spin on one Ni, it has 4 O at 2.01 to 2.06 Å, where Sr had 12 O at 2.76 Å (of which 8 O are now 3.20 to 4.08 Å away), and lies 1.5 Å off the site. At a charge of +1, with one unpaired electron and 73% of the atoms' spin on one Ni, it has 5 O at 1.93 to 1.99 Å, where Sr had 12 O at 2.76 Å (of which 7 O are now 3.23 to 3.78 Å away), and lies 1.1 Å off the site. At a charge of +2, it has 5 O at 1.80 to 1.92 Å, where Sr had 12 O at 2.76 Å (of which 7 O are now 3.25 to 3.86 Å away), and lies 1.1 Å off the site.", "At a charge of −2 it or the atoms near it can rearrange, but the best such structure that was found misses being stable by 0.36 eV where it comes nearest: it has 4 O at 1.87 to 2.90 Å, where Sr had 12 O at 2.76 Å (of which 8 O are now 2.97 to 4.30 Å away), and lies 1.6 Å off the site.", "At a charge of +1 the defect can capture an electron from the conduction-band bottom, which frees 1.75 eV. The atoms then rearrange, by 15.9 amu^½ Å in mass-weighted distance, and give 1.66 eV to phonons, so the emission peaks at 0.09 eV. Of that relaxation, 0.32 eV is the correction for the cell's size, mostly for the ions' polarisation beyond it. The motion and its forces are only those within the cell. An atom moves by 1.5 Å or more, so that distance is too long if a like site lies nearer. By the forces that set off that motion, the phonons' mean energy is 36 meV, and so the Huang–Rhys factor is 46. That makes the band 0.58 eV wide at half its height in the cold, and 0.74 eV at 300 K. The two states' parabolas cross 0.00 eV up, which is the classical barrier to capture without light. Any error in HSE06's gap passes into these energies. One pair of parabolas doesn't describe so long a move, so the phonons' energy, the Huang–Rhys factor and the barrier can't be trusted. This isn't the light of a transition within Ni's own d or f shells, which wasn't calculated. By these energies so much of what the capture frees goes to phonons that it would hardly give light, so its peak and width are only for information. In our tests in GaN, this method's emission peaks were 0.15 to 0.9 eV too low.", "Where Ni has a partly filled d or f shell, its levels are less sure, since r²SCAN misplaces such a shell. The spin isn't settled, since in the first supercell, with two unpaired electrons the charge of 0 lies only about 0.07 eV higher than with none.", "O₂ is taken as no richer than at 1000 K and 1 bar, and all else is at 0 K. With the Fermi level less than 0.39 eV above the valence-band top its energy is below zero, so it would form until it had pushed the Fermi level back."]}, "run_times": {"this_property": ["Our DFT code, r²SCAN single point, 7 runs: from 6 s (5 atoms, 128 k-points) to 33 s (60 atoms, 1 k-point, spin-polarised, charged cell) on 4 vCPUs (Intel Xeon), summing to 2.1 min.", "Our DFT code, HSE06 single point (5 atoms, 128 k-points): 5 s on 16 vCPUs (AMD EPYC).", "Our DFT code, r²SCAN single point with band energies (5 atoms, 500 k-points, bands at 4 k-points): 4 s on 4 vCPUs (AMD EPYC).", "Our DFT code, r²SCAN DFPT Γ-point phonons, permittivity and Born charges with their ground state (5 atoms, 256 k-points, further k-points of its own for the field's response): 16 s on 4 vCPUs (Intel Xeon 6975P-C).", "pydefect, finite-size charge corrections, 31 runs: 2 to 3 s each on 4 vCPUs, summing to 65 s.", "Its runs, timed or not, include those on the perfect crystal, and any on an element, but not those behind its hull of competing phases."]}}